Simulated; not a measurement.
{"formula": "Tl5Se2Br", "space_group": "I4/mcm", "property": "relaxed structure and formation energy", "method": {"name": "r²SCAN+rVV10", "program": "our DFT code", "known_error": "On compounds with a large volume per atom in our tests, it missed measured formation enthalpies by 0.06 eV per atom and volumes by 1.7% on average. Its competing phases and elements may have used one too. Put on one zero, their energies agreed within 0.13 meV per atom in nine of ten, but about one magnetic run in fifty ended in another state."}, "notes": ["A learned potential took the relaxation's first steps, and DFT finished it. No distortion of lower symmetry was looked for, except any that an order of spins or orbitals brings, so the crystal may be unstable against one.", "The values with spin–orbit coupling rest on a further run, with no atom moved. All the others leave it out. In our tests on six compounds, our DFT code and VASP differed by 0.01 eV per atom on average in the coupling's effect on the formation energy.", "The hull is built from a list of measured and predicted phases of these elements, in the same method. Most of those were relaxed by a learned potential and then loosely by DFT, which in a few left the potential's cell as it was.", "Without spin–orbit coupling, which lowers free atoms of Tl, Pb, Bi and Po, the cohesive energy is too high.", "A label such as Tl1 counts that element's sites, in the structure's order.", "The formation energy is relative to hcp Tl, trigonal Se and solid Br₂.", "Our list of phases has no other structure of this formula, so none was compared.", "Its two gaps alone don't show whether spin–orbit coupling has inverted the bands.", "With spin–orbit coupling a gap in r²SCAN+rVV10 is usually too narrow, unless the bands are inverted, so it needn't be nearer the real one than the gap without."], "caution": "Some of these results are doubtful; see the notes after them.", "values": {"formation_energy_eV_per_atom": -0.572, "energy_above_hull_meV_per_atom": 0, "cohesive_energy_eV_per_atom": 2.9, "band_gap_eV": 0.41, "gap_is_direct": true, "least_direct_gap_eV": 0.41, "density_g_per_cm3": 8.71, "volume_Å3_per_atom": 30.02, "magnetic_order": "none", "formation_energy_with_spin_orbit_eV_per_atom": -0.498, "band_gap_with_spin_orbit_eV": 0.27, "least_direct_gap_with_spin_orbit_eV": 0.27, "dimensions_of_bonding": 3, "is_polar": false, "nearest_neighbours_Å": {"Tl–Se": 3.04, "Tl–Br": 3.23}, "neighbours": {"Tl1": "2 Br at 3.23 Å, 4 Se at 3.25 Å and 8 Tl at 3.80 Å [TlBr₂Se₄ octahedron]", "Tl2": "3 Se (1 at 3.04 and 2 at 3.24 Å), 2 Br at 3.56 Å and 7 Tl at 3.59 to 3.80 Å", "Se": "8 Tl (2 at 3.04, 4 at 3.24 and 2 at 3.25 Å)", "Br": "10 Tl (2 at 3.23 and 8 at 3.56 Å)"}, "lowest_mixture_of_other_formulas": [{"formula": "Tl2Se", "space_group": "P3", "share_of_atoms": 0.656, "formation_energy_eV_per_atom": -0.424, "structure_is_by_analogy": true}, {"formula": "Tl6SeBr4", "space_group": "P4/mnc", "share_of_atoms": 0.344, "formation_energy_eV_per_atom": -0.816, "structure_is_by_analogy": true}], "energy_above_that_mixture_meV_per_atom": -13}, "measured": ["Measured: formation enthalpy -384.3 kJ/mol (298 K, EMF)."], "structure": {"cell": {"a": 8.618, "c": 12.935}, "sites": [["Tl", "4c", 0, 0, 0], ["Tl", "16l", 0.1472, 0.6472, 0.1461], ["Se", "8h", 0.3421, 0.8421, 0], ["Br", "4a", 0, 0, 0.25]], "relaxed_in": "r²SCAN+rVV10", "before_relaxation": {"source": "a calculated one from the Materials Project", "space_group": "I4/mcm", "cell": {"a": 8.725, "c": 13.124}, "sites": [["Tl", "4c", 0, 0, 0], ["Tl", "16l", 0.147, 0.647, 0.144], ["Se", "8h", 0.3417, 0.8417, 0], ["Br", "4a", 0, 0, 0.25]]}}, "notes_on_the_results": {"notes": ["With a gap as narrow as this crystal's, r²SCAN+rVV10 can put the wrong valley lowest, as it does in Ge.", "Through its 4 Se and 2 Br, Tl1 shares faces with 8 Tl, and corners with 22 Tl (Tl–Br/Se–Tl 112 to 180°). Through its 3 Se and 2 Br, Tl2 shares faces with 3 Tl, edges with 7 Tl, and corners with 16 Tl (Tl–Br/Se–Tl 63 to 146°).", "The relaxed crystal is itself among the listed phases, one from the Materials Project, and the Materials Project or the COD lists a sample in its space group.", "No moments survive from a start with parallel spins.", "The band gap is direct, at Γ.", "In r²SCAN+rVV10, a gap as narrow as this crystal's is often half the real one, or less."]}, "run_times": {"relaxation_and_ground_state": ["Our DFT code, r²SCAN+rVV10 single point, 2 runs (16 atoms, 3×3×3 k-mesh): 13 s and 18 s (spin-polarised) on 4 vCPUs (AMD EPYC).", "Our DFT code, r²SCAN+rVV10 relaxation, 2 runs (16 atoms, 75 k-points): 8 s (2 steps) and 14 s (6 steps) on 16 vCPUs (AMD EPYC).", "Our DFT code, r²SCAN+rVV10 single point with band energies (16 atoms, 75 k-points, bands at 49 k-points): 11 s on 16 vCPUs (AMD EPYC).", "Our DFT code, r²SCAN+rVV10 single point with band energies (16 atoms, 75 k-points, bands at 3 k-points): 17 s on 4 vCPUs (AMD EPYC).", "Our DFT code, r²SCAN+rVV10+SOC single point with band energies, 2 runs (16 atoms, 3×3×3 k-mesh): 15 s (bands at 7 k-points) and 20 s (with a search for the band edges over many further k-points) on 16 vCPUs (AMD EPYC).", "Together these used 21 vCPU-minutes."]}}